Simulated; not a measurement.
{"formula": "Ca5SnTe6", "space_group": "C2/m", "property": "Seebeck coefficient against doping and temperature", "of": {"carriers": "electrons"}, "method": {"name": "Boltzmann equation at a constant relaxation time, on r²SCAN's bands with spin–orbit coupling and without rVV10", "program": "The DFT code and BoltzTraP2 26.3.1", "known_error": "In our only tests with gaps over 1 eV in r²SCAN, on three oxides and TiCoSb, whose gaps reach 2.2 eV, it fell short of all 14 measured coefficients, typically by a third."}, "notes": ["BoltzTraP2 interpolated the bands from 451 k-points that symmetry leaves distinct, and misses further points near the edges by about 2 meV.", "Each mass is that of one parabolic band with as many electrons and the same conductivity or Seebeck coefficient.", "The values without an axis are for grains of all orientations side by side. In so low a symmetry the axes are the conductivity's principal ones, which are found anew at each doping and temperature.", "While one sign of carrier conducts, the coefficient depends on how the relaxation time changes with energy, and not on its length. The second set of values has scattering in proportion to the density of states, which in doped crystals missed measurements by more, nearly always falling short, and sometimes had the wrong sign.", "The highest power factor is sought among the dopings of 10¹⁷ to 10²¹ per cm³ that give the coefficient the carriers' own sign, and leave the Fermi level within 0.5 eV of the gap.", "Doping only moves the Fermi level in the static crystal's bands, which is crude at 10²¹ per cm³. Phonon drag and polarons are left out, and whether the crystal can be so doped or so heated isn't calculated.", "The remaining notes are on the crystal's structure and ground state.", "The gap in r²SCAN+rVV10 is typically 20 to 30% too narrow, by our tests."], "structure": {"cell": {"a": 7.788, "b": 13.488, "c": 7.787, "beta": 109.47}, "sites": [["Ca", "2a", 0, 0, 0], ["Ca", "4g", 0, 0.3348, 0], ["Ca", "4h", 0, 0.1671, 0.5], ["Sn", "2d", 0, 0.5, 0.5], ["Te", "4i", 0.2492, 0, 0.7496], ["Te", "8j", 0.2495, 0.1669, 0.2494]], "relaxed_in": "r²SCAN+rVV10", "starting_structure": "a calculated one from the Alexandria database"}, "values": {"net_doping_per_cm3": [1e+18, 1e+19, 1e+20, 1e+21], "seebeck_coefficient_microvolt_per_K": {"300 K": [-495, -300, -125, -26], "600 K": [-584, -387, -197, -53], "900 K": [-634, -436, -242, -77]}, "seebeck_coefficient_with_scattering_by_density_of_states_microvolt_per_K": {"300 K": [-443, -251, -91, -11], "600 K": [-536, -339, -155, -23], "900 K": [-586, -388, -197, -36]}, "seebeck_coefficient_by_axis_microvolt_per_K": {"best conducting": {"300 K": [-494, -298, -124, -31], "600 K": [-584, -387, -198, -60], "900 K": [-637, -439, -246, -85]}, "second": {"300 K": [-494, -298, -124, -20], "600 K": [-582, -384, -194, -45], "900 K": [-634, -436, -241, -68]}, "third": {"300 K": [-499, -303, -126, -28], "600 K": [-587, -389, -199, -54], "900 K": [-631, -433, -239, -78]}}, "conductivity_over_relaxation_time_1e18_per_ohm_m_s": {"300 K": [0.071, 0.71, 7.0, 60], "600 K": [0.069, 0.69, 6.8, 58], "900 K": [0.066, 0.66, 6.5, 54]}, "conductivity_over_relaxation_time_by_axis_1e18_per_ohm_m_s": {"best conducting": {"300 K": [0.073, 0.72, 7.1, 64], "600 K": [0.07, 0.7, 6.9, 63], "900 K": [0.067, 0.67, 6.6, 59]}, "second": {"300 K": [0.072, 0.72, 7.0, 60], "600 K": [0.069, 0.69, 6.7, 56], "900 K": [0.065, 0.65, 6.4, 52]}, "third": {"300 K": [0.068, 0.68, 6.8, 56], "600 K": [0.068, 0.68, 6.7, 54], "900 K": [0.065, 0.65, 6.3, 52]}}, "fermi_level_above_the_conduction_band_bottom_eV": {"300 K": [-0.08, -0.02, 0.07, 0.34], "600 K": [-0.22, -0.1, 0.04, 0.33], "900 K": [-0.38, -0.2, 0.0, 0.31]}, "conductivity_mass_in_electron_masses": {"300 K": [0.4, 0.4, 0.4, 0.47], "600 K": [0.41, 0.41, 0.42, 0.49], "900 K": [0.43, 0.43, 0.44, 0.52]}, "seebeck_mass_in_electron_masses": {"300 K": [1.0, 1.0, 1.0, 0.88], "600 K": [1.0, 1.0, 1.0, 0.89], "900 K": [0.99, 0.99, 0.98, 0.89]}, "highest_power_factor_over_relaxation_time_1e10_W_per_m_K2_s": {"300 K": 11, "600 K": 28, "900 K": 46}, "doping_at_that_power_factor_per_cm3": {"300 K": 9e+19, "600 K": 2e+20, "900 K": 3e+20}, "seebeck_coefficient_at_that_power_factor_microvolt_per_K": {"300 K": -130, "600 K": -143, "900 K": -155}, "gap_of_these_bands_eV": 1.91}, "ground_state": {"method": "r²SCAN+rVV10", "program": "dft", "energy_above_hull_meV_per_atom": 19, "magnetic_order": "none"}, "notes_on_the_results": {"notes": ["The bands have a gap of 1.91 eV, against a gap of 1.95 eV without spin–orbit coupling.", "Within 0.3 eV of their bottom, the conduction bands have minima at the zone-boundary point k = (0, 1, 0) (one valley), at the zone-boundary point k = (0.5, 0.5, −0.5) (2 valleys) and at a point near k = (0.6, 0, −0.37) (2 valleys, 0.25 eV higher). Here k is in the reciprocal axes of the conventional cell. Valleys with a barrier of under 15 meV between them count as one."]}, "run_times": {"this_property": ["r²SCAN single point (12 atoms, 3×3×3 k-mesh): 11 s on 4 vCPUs (AMD EPYC).", "r²SCAN single point (12 atoms, 5×5×5 k-mesh): 9 s on 16 vCPUs (AMD EPYC).", "r²SCAN single point with band energies, 2 runs (12 atoms, 3×3×3 k-mesh): 11 s (bands at 51 k-points) and 14 s (bands at 82 k-points) on 16 vCPUs (AMD EPYC).", "r²SCAN single point with band energies (12 atoms, 3×3×3 k-mesh, bands at 11 k-points): 17 s on 4 vCPUs (AMD EPYC).", "r²SCAN+SOC single point with band energies, 4 runs (12 atoms, 3×3×3 k-mesh): from 40 s (bands at 39 k-points) to 1.8 min (bands at 130 k-points) on 16 vCPUs, summing to 4.9 min.", "BoltzTraP2, band interpolation and Boltzmann transport (12 atoms, 11 bands, 451 irreducible k-points): 7 s on 4 vCPUs (AMD EPYC).", "BoltzTraP2, band interpolation and search for valleys (12 atoms, 11 bands, 451 irreducible k-points): 4 s on 4 vCPUs (AMD EPYC).", "Together these used 90 vCPU-minutes."]}}